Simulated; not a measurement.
{"what": "The least recoil energy that knocks SiF(OH) off a surface, as in sputtering and in the ion step of plasma atomic layer etching", "surface": "a rearranged form of amorphous SiO₂ with OH, then modified (added HF: 1 in the cell, or 0.7 per nm²)", "kick": "It's given to the group SiF(OH), led by its Si, along the outward normal. All its atoms get the same velocity, whereas a real collision usually hits one. Of a recoil of the Si alone, only 44% would be the motion of the group as a whole, so its threshold could be quite different.", "series": "Other records change the material, its ending, the modifier, its coverage, the kicked atoms or the angle.", "method": "Born–Oppenheimer molecular dynamics in plane-wave PAW DFT, with r²SCAN in VASP, a cutoff of 400 eV and no dipole correction. It has Γ alone, Gaussian smearing of 0.08 eV, whose free energy it follows, and the PAW files F, H, O and Si.", "search": "The kicked atoms are given one common velocity, and the rest start still, at 0 K. Velocity Verlet moves them on VASP's forces, with no thermostat and a time step that keeps each move under about 0.1 Å. As bonds stretch, the electrons are solved again from spin-polarised starts, and a lower state is taken. A trial near the threshold then goes back to about where that state became the lower. The energy that it still gains is added to the outward motion of the kicked atoms and their ligands. A trial ends once the leading atom has turned back, or has come clear, with whatever it carries, by 2.5 Å more than the covalent radii's sum and at least 4 Å, or by 0.8 Å less once it's over the whole slab and pulled by under 0.2 eV/Å. One that does neither in 1.6 ps or 700 steps, or that nears the slab's next image, counts as not leaving. One that is clear counts as leaving if it has energy to spare. That is its kinetic energy along the normal, less the binding that remains and the numerical drift of the total energy, of which a hot molecule, or one with atoms that weren't kicked, is charged only its rise's share. The binding comes from the slab and the fragment calculated apart, each neutral and as it stands. Kicks are tried until one that takes it off and one that doesn't lie within 6%. That assumes that a stronger kick never does less, which can fail where the atom runs into others or can take them with it. Where that seemed likely, a weaker kick was tried too.", "limits": "This is one site and one direction, and counts only the first flight. What leaves is taken to be neutral, and the electrons stay in their lowest state that was found. Their total spin is free to change, which a real flight may be too quick for, and would then cost more. There are no vibrations, which would spread the threshold, and no spin–orbit coupling, which would lower it for a heavy open-shell atom. It isn't the ion energy at which sputtering begins, since an ion passes on only part of its energy, and that has to be turned outwards.", "check_against_measurements": "Three thresholds in r²SCAN were checked against electron-beam damage. A threshold's largest part is the energy to free an atom, which was checked by 24 elements' cohesive energies, without zero-point or spin–orbit terms. In r²SCAN those are a mean of 0.36 eV (6%) off, and the differences between elements 0.51 eV (25%), of which 94% have the right sign. The three thresholds meet the marks that were set beforehand, and those differences miss theirs, of 20%. Neither check has a surface of this sort, so it's unchecked.", "slab": "FH₁₃O₆₀Si₂₉, over 145 Å². The slab was cut from a glass that the learned potential PET-MAD-S 1.6 quenched from the melt, and that r²SCAN+rVV10 relaxed to zero stress. Its lower part is held, and the cut bonds there are capped with H or OH. That potential chose which silanols to condense, and annealed the top, and r²SCAN+rVV10 then chose among several forms. This is one patch of 1.5 nm² of one glass, whose sites differ from each other and from other patches'. It has strained small rings, and hollows about 5 Å deep. All that, and any count in its name, describes the surface as it was first made. A further search with nothing added, on learned potentials and then in DFT, found a rearranged form, which is the start here. Its energy against the first, in eV a cell, is -1.62 in r²SCAN+rVV10, -2.00 in RPBE and -1.62 in rev-vdW-DF2. Back bonds broken: 3 Si–O. New ones: 2 Si–O. A real surface needn't have this form. The modified layer is the lowest, in r²SCAN+rVV10 in our DFT code, of those that learned potentials proposed after 3,880 trial structures. A plasma leaves a layer that is less ordered, and often thicker. Its lattice is r²SCAN+rVV10's, from our DFT code. Its free atoms were relaxed in r²SCAN in VASP, to a largest force of 0.03 eV/Å.", "threshold_in_r²SCAN": {"eV": 15.1, "between_eV": [14.86, 15.68], "found": "where the spare energy vanishes, by interpolation", "the_Si_leaves_just_above_it_as": "SiFO(OH)"}, "the_kicked_atoms": {"about": "In r²SCAN, before the kick. Bonds are judged by distance, up to 1.25 times the covalent radii's sum, but none is counted between a compound's cations, and only one for an H on a non-metal. Bader's charges scatter by about 0.1 e between like atoms.", "kicked_mass_Da": 64.1, "depth_of_the_Si_under_the_highest_atom_Å": 2.58, "bonds_to_the_rest_Å": {"Si–O": [1.6, 1.63]}, "bonds_within_the_group_Å": {"Si–O": [1.59], "Si–F": [1.59], "O–H": [0.98]}, "Bader_charges_e": {"the_kicked_Si": 3.24, "the_whole_group": 1.6, "mean_of_the_atoms_that_hold_it": {"O": -1.62}}, "the_slab's_gap_on_these_k_points_eV": 6.5}, "frozen_removal_energy": {"about": "The energy to take the kicked atoms far away with every atom frozen, theirs and the slab's, as single points on the r²SCAN structure. The slab and the free atoms are each neutral, and each the lowest that a few starting spins led to. The other methods start from r²SCAN's electronic states, and only rVV10 has long-range dispersion. Nothing relaxes, so it's more than a desorption energy.", "eV": {"r²SCAN": 10.99, "r²SCAN+rVV10": 11.21, "PBEsol": 10.84, "RPBE": 9.63, "HSE06": 10.76}, "the_methods": "agree that it costs energy", "spread_eV": 1.58, "spread_%_of_r²SCAN's": 14.4, "moments_in_r²SCAN_μB": {"free SiF(OH)": 0, "the slab that is left": 2.0}}, "trials_in_r²SCAN": [{"kick_eV": 14.86, "outcome": "SiFO(OH) comes clear, but would fall back", "after_fs": 586, "steps_calculated": 447, "highest_rise_of_the_group's_centre_Å": 4.67, "binding_that_remains_eV": 0.14, "spare_eV": -0.2, "drift_of_the_total_energy_%_of_the_kick": 7.3}, {"kick_eV": 15.68, "outcome": "SiFO(OH) leaves", "after_fs": 196, "steps_calculated": 143, "highest_rise_of_the_group's_centre_Å": 4.06, "kinetic_energy_along_the_normal_eV": 0.66, "binding_that_remains_eV": 0.08, "spare_eV": 0.44, "drift_of_the_total_energy_%_of_the_kick": 2.8}], "the_slowest_flight_that_left": {"about": "In r²SCAN, after the kick of 15.68 eV. The rise, the kinetic energy and the pull are along the normal, for the centre of mass of the kicked atoms with any ligands that hung on them, less any that have broken away. Their moment is that within the PAW spheres, which hold only part of it.", "columns": ["fs", "rise_Å", "kinetic_energy_eV", "the_cell's_potential_energy_eV", "pull_back_eV_per_Å", "moment_μB"], "rows": [[7.88, 0.52, 12.99, 2.37, 8.3, 0.0], [17.37, 1.06, 8.14, 5.76, 9.35, 0.0], [29.22, 1.55, 3.73, 8.55, 8.25, 0.0], [46.73, 2.0, 1.72, 10.25, 0.66, 0.0], [75.65, 2.51, 0.68, 11.94, -0.38, 0.0], [110.39, 3.01, 0.68, 11.44, 2.74, 0.0], [154.25, 3.52, 0.49, 11.46, -0.8, 0.0], [191.75, 4.0, 0.66, 11.86, 1.34, 0.0]], "hardest_pull_eV_per_Å": 9.42, "at_a_rise_of_Å": 0.91, "as_SiFO(OH)_comes_clear": {"angle_from_the_normal_deg": 41, "kinetic_energy_of_its_sideways_motion_eV": 0.5, "kinetic_energy_of_its_rotation_and_vibration_eV": 0.69, "kinetic_energy_of_the_slab_eV": 2.56, "largest_move_of_an_atom_of_the_slab_Å": 0.78}}, "tests_of_the_method": {"The frozen removal energy in r²SCAN on a shifted 2×2 mesh": {"eV": 10.98, "difference_eV": 0.0, "difference_%": 0.0}}, "structure": {"about": "In Å, with atoms counted from 0.", "cell": [[12.048, 0.0, 0.0], [-0.184, 12.041, 0.0], [0.0, 0.0, 25.1]], "symbols": ["O", "Si", "Si", "Si", "O", "Si", "O", "O", "O", "O", "O", "O", "O", "O", "O", "O", "Si", "Si", "Si", "Si", "Si", "O", "O", "O", "O", "O", "H", "H", "O", "O", "H", "H", "H", "H", "Si", "Si", "O", "O", "O", "O", "O", "Si", "O", "O", "O", "O", "Si", "Si", "O", "Si", "Si", "O", "O", "O", "Si", "O", "O", "Si", "O", "O", "Si", "O", "Si", "Si", "Si", "O", "Si", "O", "O", "O", "O", "O", "O", "O", "O", "O", "O", "Si", "O", "O", "Si", "Si", "O", "O", "Si", "O", "Si", "Si", "O", "O", "O", "O", "O", "O", "O", "H", "H", "F", "H", "H", "H", "H", "H"], "positions": [[8.161, 3.645, 3.092], [6.606, 3.958, 3.436], [6.571, 8.685, 3.449], [0.771, 0.764, 3.654], [7.192, 10.182, 3.744], [9.444, 3.98, 4.027], [5.076, 8.57, 4.086], [7.549, 7.546, 4.092], [5.941, 2.668, 4.148], [2.237, 0.405, 4.21], [6.488, 5.182, 4.481], [9.145, 0.083, 4.704], [11.695, 0.874, 4.784], [9.067, 5.368, 4.81], [3.884, 10.753, 4.875], [9.703, 2.679, 4.951], [7.654, 6.183, 4.968], [7.948, 10.878, 5.0], [10.2, 1.178, 5.301], [4.285, 9.267, 5.312], [3.326, 0.06, 5.346], [8.806, 9.659, 5.647], [2.968, 8.441, 5.835], [6.863, 11.426, 6.101], [5.329, 9.28, 6.562], [2.308, 11.819, 6.685], [5.891, 4.253, 2.189], [6.495, 8.504, 2.0], [0.771, 2.226, 2.933], [0.269, 11.59, 2.618], [10.634, 4.226, 3.212], [2.94, 4.14, 3.884], [1.397, 2.37, 2.221], [11.44, 11.547, 2.236], [2.857, 4.256, 5.334], [5.28, 2.542, 5.613], [4.439, 1.175, 5.633], [2.71, 5.835, 5.595], [4.255, 3.737, 5.972], [1.639, 3.447, 6.062], [7.477, 6.433, 6.543], [2.974, 7.025, 6.627], [6.49, 2.618, 6.655], [10.235, 1.107, 6.924], [4.449, 6.91, 7.311], [11.483, 3.332, 7.556], [1.049, 3.221, 7.563], [6.986, 11.549, 7.725], [8.846, 3.212, 7.807], [10.236, 2.377, 7.947], [7.387, 2.522, 7.977], [1.839, 6.967, 7.768], [7.702, 0.953, 8.215], [8.103, 10.44, 8.108], [2.07, 0.25, 8.166], [1.487, 1.769, 8.124], [0.797, 11.233, 8.714], [11.454, 10.45, 8.962], [5.571, 11.378, 8.49], [3.18, 12.305, 9.123], [1.399, 5.963, 8.958], [11.915, 6.341, 9.329], [4.629, 11.911, 9.714], [10.289, 0.7, 10.585], [2.035, 7.301, 11.502], [5.452, 1.14, 10.459], [11.446, 7.552, 10.33], [2.312, 6.233, 10.283], [2.736, 8.724, 11.167], [11.65, 8.992, 9.632], [1.596, 4.416, 8.526], [8.832, 0.52, 11.206], [4.458, 10.723, 10.801], [2.727, 6.787, 12.869], [10.551, 11.334, 9.957], [7.167, 2.627, 11.731], [10.402, 1.893, 9.478], [9.214, 9.615, 7.239], [10.68, 10.22, 7.546], [9.183, 8.075, 7.719], [5.205, 8.255, 7.849], [7.932, 7.074, 7.943], [6.644, 7.911, 8.467], [4.299, 8.843, 9.043], [4.204, 9.14, 10.629], [9.941, 7.229, 10.783], [8.733, 6.136, 10.651], [5.97, 2.663, 10.626], [7.488, 6.535, 11.574], [5.309, 8.256, 11.451], [4.794, 3.658, 11.112], [8.346, 6.014, 9.07], [6.573, 3.174, 9.201], [9.161, 4.652, 11.191], [0.428, 7.504, 11.598], [4.25, 4.126, 10.47], [7.746, 3.415, 11.759], [11.351, 1.113, 11.695], [8.261, 1.26, 11.497], [9.83, 4.154, 10.705], [4.993, 7.851, 12.271], [6.85, 7.234, 11.349], [2.619, 5.878, 13.167]], "held_atoms": [0, 1, 2, 3, 4, 5, 6, 7, 8, 9, 10, 11, 12, 13, 14, 15, 16, 17, 18, 19, 20, 21, 22, 23, 24, 25, 26, 27, 28, 29, 30, 31, 32, 33], "kicked_atoms": [63, 71, 98, 97], "direction_of_the_kick": [0, 0, 1], "moves_of_over_0.2_Å_by_the_end_of_the_trial_at_15.68_eV": {"O 39": [-0.14, 0.19, 0.0], "O 43": [-0.15, -0.26, 0.01], "O 45": [-0.23, -0.34, -0.15], "Si 46": [-0.3, 0.08, -0.08], "O 48": [0.11, -0.37, 0.47], "Si 49": [0.1, -0.49, 0.3], "O 52": [-0.2, -0.14, 0.19], "Si 54": [-0.14, 0.13, -0.11], "O 55": [0.0, 0.14, -0.18], "O 56": [-0.23, 0.11, -0.16], "Si 57": [0.01, -0.12, -0.45], "O 58": [-0.19, -0.09, -0.13], "O 59": [-0.19, -0.07, -0.06], "O 61": [-0.07, 0.43, -0.07], "Si 62": [-0.16, -0.02, -0.14], "Si 63": [1.26, -1.64, 4.42], "O 65": [-0.25, 0.04, -0.18], "Si 66": [-0.08, 0.27, 0.06], "O 67": [-0.23, 0.02, 0.1], "O 69": [-0.52, 0.28, 0.04], "O 70": [-0.53, 0.07, 0.08], "O 71": [1.52, -0.55, 3.31], "O 74": [1.08, -1.41, 4.04], "O 75": [-0.16, -0.33, 0.07], "O 76": [0.52, -0.58, 0.08], "Si 77": [-0.18, -0.11, -0.01], "O 78": [-0.08, -0.22, -0.26], "Si 86": [0.26, -0.12, -0.04], "O 88": [0.24, -0.33, 0.0], "O 91": [0.2, -0.08, -0.02], "O 93": [0.55, 0.04, 0.01], "O 94": [0.05, 0.53, -0.13], "H 96": [-0.06, -0.44, 0.14], "F 97": [1.38, -1.41, 4.25], "H 98": [1.39, -0.7, 2.76], "H 99": [0.26, -0.13, -0.09], "H 100": [0.2, 0.06, 0.0], "H 101": [0.18, -0.41, -0.05]}}, "run_times": ["r²SCAN relaxation in VASP (103 atoms): 734 s on 32 vCPUs (Intel Xeon).", "single point in VASP (r²SCAN), 6 runs (98 to 103 atoms): 48 to 1,028 s each on 32 vCPUs (AMD EPYC, Intel Xeon).", "single points of a free atom or molecule in VASP, in several spin states (r²SCAN), 3 runs (4 to 5 atoms): 38 to 53 s each on 16 vCPUs (AMD EPYC, Intel Xeon).", "a leg of a r²SCAN trajectory in VASP, 6 runs (103 atoms): 1,113 to 4,540 s each on 32 vCPUs (AMD EPYC, Intel Xeon).", "single points in VASP (r²SCAN, r²SCAN+rVV10, PBEsol, RPBE), 2 runs (99 to 103 atoms): 168 to 1,045 s each on 32 vCPUs (AMD EPYC, Intel Xeon).", "single points of a free atom or molecule in VASP, in several spin states (r²SCAN, r²SCAN+rVV10, PBEsol, RPBE) (4 atoms): 72 s on 16 vCPUs (AMD EPYC).", "r²SCAN single point in VASP, with Bader's charges by critic2 (103 atoms): 174 s on 32 vCPUs (Intel Xeon).", "single points in VASP (r²SCAN, HSE06), 2 runs (99 to 103 atoms): 389 to 817 s each on 32 vCPUs (Intel Xeon).", "single points of a free atom or molecule in VASP, in several spin states (r²SCAN, HSE06) (4 atoms): 59 s on 16 vCPUs (AMD EPYC)."]}